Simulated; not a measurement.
{"formula": "Cu2CdSnSe4", "space_group": "I-42m", "property": "point defect", "of": {"defect": "Li on Cd's site"}, "method": {"name": "HSE06 supercell at one k-point, with the atoms held where r²SCAN left them after a search in PBEsol, and corrected for its size", "program": "VASP 6.6.1, with our DFT code for the band gap and the permittivities, and pydefect 0.10.1 for the correction", "known_error": "Only two deep acceptors' levels were checked, which were 0.06 and 0.13 eV deeper than measured; those tests had no host whose gap r²SCAN closes."}, "notes": ["A shallow level's depth isn't the hybrid's own, since the model takes its mass and permittivity from the study in r²SCAN.", "The values leave out spin–orbit coupling.", "The remaining notes are on the crystal's structure and ground state.", "r²SCAN puts Cu's and Ag's filled d levels too high, so such a compound's gap is typically 0.6 to 1.1 eV too narrow, and can close."], "caution": "Some of these results are doubtful; see the notes after them.", "values": {"host_band_gap_eV": 0.61, "stable_charges": [0, -1], "transition_levels": [{"charges": "0/-1", "above_valence_band_eV": 0.04, "below_conduction_band_eV": 0.57, "kind": "shallow acceptor"}]}, "structure": {"cell": {"a": 5.853, "c": 11.467}, "sites": [["Cu", "4d", 0, 0.5, 0.25], ["Cd", "2a", 0, 0, 0], ["Sn", "2b", 0, 0, 0.5], ["Se", "8i", 0.2441, 0.2441, 0.3595]], "relaxed_in": "r²SCAN", "starting_structure": "a measured one from the Crystallography Open Database"}, "ground_state": {"method": "r²SCAN", "program": "our DFT code", "energy_above_hull_meV_per_atom": 7, "magnetic_order": "none"}, "notes_on_the_results": {"notes": ["Charges from +1 to −1 were calculated, in a supercell of 48 atoms whose images lie 10.9 Å apart. There, at one mean-value k-point, away from Γ, VASP relaxed six defect structures with PBEsol, and then, with r²SCAN, the best at each charge that the defect held. A relaxation stops, often at its first step in the second functional, once it is predicted to gain under 4 meV more in the first or 8 meV in the second, and that gain is counted. One that runs out of steps may have up to 50 meV left. The size correction (after Kumagai and Oba) uses a static permittivity of 17.0 to 19.5 by axis, from our DFT code's perturbation theory with r²SCAN. That functional gives this crystal next to no gap, so the permittivity is a rough one, from a coarse k-mesh that avoids the points of high symmetry.", "VASP then ran HSE06 on two of the defect's structures and on the perfect cell, with the atoms held. Those are the states that were stable in r²SCAN or might become so, and the hybrid hasn't tested any other charge. The valence-band top is the perfect cell's highest level, moved by r²SCAN's step from its k-point to the true top, and the gap of 0.6 eV is HSE06's by our DFT code.", "As the Fermi level rises through the gap, the defect's charge goes from 0 to −1. (0/−1) is shallow: no deeper state of its hole was found, and a hydrogen-like model with a calculated band mass of 0.83 free-electron masses binds it by roughly 0.036 eV. No positive state was found to be stable in the gap.", "Counting from the valence-band top, the study from r²SCAN's energies, in the same gap, has (0/−1) shallow, about 0.036 eV from the valence-band top by a hydrogen-like model.", "At a charge of −1, it has 4 Se at 2.58 Å, where Cd had 4 Se at 2.66 Å.", "In HSE06 some of the charge is in a band at a charge of 0, so that state is left out.", "These further numbers aren't settled. A state at a charge of 0 isn't counted, since some of the charge is in a band. If it is counted, then by HSE06's own states, at 0 and −1, (0/−1) lies 0.16 eV above the valence-band top. The energy of so spread a hole depends on the cell. At its one k-point, the perfect crystal's highest filled level lies 0.10 eV below the valence-band top, and the hole gains up to 0.11 eV by exchange with itself.", "With so narrow a gap in r²SCAN the bands are far from parabolic, so the band mass is rough, and so is a shallow level's depth. Only the nearest neighbours are listed, so longer bonds may be left out.", "In r²SCAN the crystal's bands meet or nearly do, so its step to the valence-band top is rough."]}, "run_times": {"this_property": ["Our DFT code, r²SCAN single point (8 atoms, 75 k-points): 9 s on 4 vCPUs (AMD EPYC).", "Our DFT code, HSE06 single point with band energies, 2 runs (8 atoms, 75 k-points): 44 s (bands at 2 k-points) and 60 s (bands at 3 k-points) on 16 vCPUs (AMD EPYC).", "Our DFT code, HSE06 single point (8 atoms, 75 k-points): 31 s on 16 vCPUs (AMD EPYC).", "Our DFT code, r²SCAN single point with band energies (8 atoms, 5×5×5 k-mesh, bands at 4 k-points): 32 s on 4 vCPUs (Intel Xeon).", "Our DFT code, r²SCAN DFPT permittivity and Born charges with their ground state (8 atoms, 75 k-points): 49 min on 4 vCPUs (Intel Xeon).", "Our DFT code, r²SCAN DFPT Γ-point phonons with their ground state (8 atoms, 75 k-points): 12 min on 16 vCPUs (AMD EPYC).", "pydefect, finite-size charge corrections, 6 runs: 2 to 3 s each on 4 vCPUs, summing to 13 s.", "Its runs, timed or not, include those on the perfect crystal, and the semilocal search for the defect's structures."]}}